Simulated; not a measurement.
{"material": "ZrGa₂ on H-terminated diamond(110)", "family": "contacts to diamond", "design": {"semiconductor": "diamond", "face": "(110)", "contact": "ZrGa2", "termination": "H"}, "name": "ZrGa₂ on H-terminated diamond(110)", "semiconductor": "diamond", "semiconductor_face": "(110)", "contact": "ZrGa2", "contact_structure": "relaxed from COD 1522709", "contact_space_group": "Cmmm", "spin": "none, so any magnetic order is left out", "terminating_element": "H", "segregated_element": null, "method": "Periodic cells of alternating semiconductor and contact, each with two interfaces and its own orientation of the contact, which takes the strain. The learned potential PET-MAD chose each cell's endings and arrangement. Our DFT code then relaxed all but the semiconductor's middle in r²SCAN (PAW, 480 eV). A barrier joins r²SCAN's Fermi level to the bulk's HSE06 band edges through the electrostatic potential in that middle, with spin–orbit coupling in the valence edge. It and the interface energy are means of the cell's two interfaces. The interface energy is against the bulk semiconductor and the strained contact, whose strain energy is the learned potential's, at the chemical potentials given, which are in the middle of any range that is left free, and against the pure element for any added atoms. That with no reservoir has each cell at the potentials that favour it least, of those that the two crystals allow. A relaxation has settled once its forces are under 0.12 eV/Å and the next step promises under 0.03 eV, or once they are under 0.35 eV/Å and two steps have gained under 0.03 eV.", "check_against_measurements": {"summary": "This method failed its comparison with measurements on such contacts. Against published hole barriers of 38 contacts on bare or terminated diamond, it was 0.62 eV off (root mean square), and 0.31 eV too high on average. The difference between two contacts or terminations was 0.66 eV off, which ties with the 0.67 eV of predicting none. Compounds and interface energies are unchecked. That comparison came before terminated faces were made to keep their order, and a rerun of most of those cases was no better. The calculated gap is 5.30 eV, against a measured 5.47 (as quoted by Baumann and Nemanich, Journal of Applied Physics 83, 2072, 1998). So these values are this method's, and aren't known to be a real contact's.", "properties": {}}, "notes": ["with one cell, the barrier is that of the arrangement found, and another search could give a different one", "every interface is clean and at 0 K; the search lets the outer 3 to 4 Å of each crystal mix, which for a reactive metal can take up most or all of the contact, as that may be only 11 Å thick", "the search is short and can miss the lowest arrangement, and the barriers have no image lowering or band bending", "the k-mesh is shifted to leave out the zone's centre, so states at a band's very edge aren't sampled; a negative barrier means that the Fermi level lies in the band, and its size is rough", "VASP supplied the band edges' small steps from the k-mesh to the true extrema, and the spin–orbit shift", "each face has one terminating atom for each of its outer atoms, and the search favoured arrangements that keep that layer on it under the contact"], "caution": "Some of these results are doubtful; see the notes after them.", "electron_barrier_eV": 4.96, "hole_barrier_eV": 0.33, "hse06_band_gap_eV": 5.3, "interface_energy_J_per_m2": 0.51, "interface_energy_with_no_reservoir_J_per_m2": 0.51, "values_are": "means over the cells", "cells_without_a_result": 0, "barrier_standard_error_eV": 0.14, "barrier_standard_error_is": "from the 0.14 eV by which such a contact's cells usually scatter", "chemical_potentials_against_the_elements_eV": {"C": 0.0, "Zr": -0.93, "Ga": -0.46}, "cells": [{"contact_face": "(010)", "contact_strains_percent": [5.7, 3.2], "area_angstrom2": 53.8, "formula": "C156H24Ga36Zr18", "electron_barrier_eV": 4.96, "hole_barrier_eV": 0.33, "interface_energy_J_per_m2": 0.51, "k_mesh": [6, 2, 1], "largest_force_eV_per_angstrom": 0.26, "relaxation_settled": true, "thickest_mixed_layer_angstrom": 0.0, "contact_atoms": 54, "contact_atoms_over_3.6_angstrom_from_the_semiconductors": 54, "structure_from_the_learned_potential": {"lattice_angstrom": [[2.518, 3.561, 0.0], [-10.071, 7.121, 0.0], [-2.667, -0.19, 40.327]], "species": ["Ga", "Ga", "Ga", "Ga", "Ga", "Ga", "Zr", "Zr", "Zr", "Ga", "Ga", "Ga", "H", "H", "H", "H", "H", "H", "H", "H", "H", "H", "H", "H", "C", "C", "C", "C", "C", "C", "C", "C", "C", "C", "C", "C", "C", "C", "C", "C", "C", "C", "C", "C", "C", "C", "C", "C", "C", "C", "C", "C", "C", "C", "C", "C", "C", "C", "C", "C", "C", "C", "C", "C", "C", "C", "C", "C", "C", "C", "C", "C", "C", "C", "C", "C", "C", "C", "C", "C", "C", "C", "C", "C", "C", "C", "C", "C", "C", "C", "C", "C", "C", "C", "C", "C", "C", "C", "C", "C", "C", "C", "C", "C", "C", "C", "C", "C", "C", "C", "C", "C", "C", "C", "C", "C", "C", "C", "C", "C", "C", "C", "C", "C", "C", "C", "C", "C", "C", "C", "C", "C", "C", "C", "C", "C", "C", "C", "C", "C", "C", "C", "C", "C", "C", "C", "C", "C", "C", "C", "C", "C", "C", "C", "C", "C", "C", "C", "C", "C", "C", "C", "C", "C", "C", "C", "C", "C", "C", "C", "C", "C", "C", "C", "C", "C", "C", "C", "C", "C", "H", "H", "H", "H", "H", "H", "H", "H", "H", "H", "H", "H", "Ga", "Ga", "Ga", "Zr", "Zr", "Zr", "Ga", "Ga", "Ga", "Ga", "Ga", "Ga", "Zr", "Zr", "Zr", "Ga", "Ga", "Ga", "Ga", "Ga", "Ga", "Zr", "Zr", "Zr", "Ga", "Ga", "Ga", "Ga", "Ga", "Ga", "Zr", "Zr", "Zr", "Ga", "Ga", "Ga", "Ga", "Ga", "Ga", "Zr", "Zr", "Zr"], "cartesian_positions_angstrom": [[0.223, 5.198, -13.18], [-3.134, 7.569, -13.18], [-6.491, 9.942, -13.18], [0.632, 2.218, -13.189], [-2.723, 4.594, -13.188], [-6.082, 6.962, -13.188], [1.893, 3.996, -11.358], [-1.46, 6.375, -11.357], [-4.824, 8.738, -11.357], [-1.043, 3.407, -11.079], [-7.76, 8.152, -11.081], [-4.402, 5.778, -11.074], [-7.551, 10.364, -7.819], [-6.296, 8.325, -7.812], [-1.257, 4.763, -7.814], [-6.293, 4.774, -7.82], [-2.519, 3.245, -7.813], [-1.26, 1.209, -7.81], [-5.028, 6.805, -7.816], [-2.516, 6.803, -7.818], [-3.782, 4.767, -7.816], [-8.802, 8.323, -7.811], [-7.552, 6.801, -7.811], [0.007, 3.246, -7.805], [-2.52, 2.65, -6.895], [0.005, 2.652, -6.888], [-3.779, 5.36, -6.898], [-7.552, 9.767, -6.901], [-6.295, 8.914, -6.891], [-5.036, 6.215, -6.896], [-1.258, 5.354, -6.894], [1.262, 1.796, -6.894], [-2.516, 6.209, -6.897], [-7.555, 6.204, -6.895], [-1.258, 1.803, -6.89], [-6.292, 5.36, -6.895], [-2.521, 3.563, -5.666], [-6.3, 8.006, -5.659], [-3.779, 4.447, -5.67], [-5.038, 3.562, -5.669], [-3.78, 8.006, -5.666], [-7.557, 7.119, -5.668], [-5.04, 7.124, -5.663], [-10.072, 7.12, -5.674], [-8.815, 8.004, -5.666], [-0.003, 3.566, -5.661], [1.26, 4.445, -5.666], [-1.264, 4.447, -5.662], [-7.555, 6.23, -4.404], [-6.299, 8.905, -4.404], [-2.52, 6.232, -4.407], [-3.777, 5.338, -4.409], [0.001, 2.669, -4.404], [-7.558, 9.795, -4.409], [-5.036, 6.23, -4.405], [-6.296, 5.34, -4.407], [-1.259, 5.342, -4.404], [-1.259, 1.779, -4.406], [-2.517, 2.671, -4.406], [1.26, 1.777, -4.408], [-7.553, 7.121, -3.147], [-6.294, 8.011, -3.147], [-2.518, 7.121, -3.147], [-3.777, 4.451, -3.147], [-5.036, 7.121, -3.147], [-3.777, 8.011, -3.147], [-2.518, 3.561, -3.147], [-1.259, 4.451, -3.147], [-7.553, 10.682, -3.147], [-8.812, 8.011, -3.147], [0.0, 3.561, -3.147], [-1.259, 0.89, -3.147], [-6.294, 8.902, -1.888], [-7.553, 6.231, -1.888], [-3.777, 5.341, -1.888], [-2.518, 6.231, -1.888], [-6.294, 5.341, -1.888], [-5.036, 6.231, -1.888], [-1.259, 5.341, -1.888], [-2.518, 2.67, -1.888], [-8.812, 8.902, -1.888], [-7.553, 9.792, -1.888], [-1.259, 1.78, -1.888], [0.0, 2.67, -1.888], [-7.553, 7.121, -0.629], [-6.294, 8.011, -0.629], [-2.518, 7.121, -0.629], [-3.777, 4.451, -0.629], [-5.036, 7.121, -0.629], [-3.777, 8.011, -0.629], [-2.518, 3.561, -0.629], [-1.259, 4.451, -0.629], [-7.553, 10.682, -0.629], [-8.812, 8.011, -0.629], [0.0, 3.561, -0.629], [1.259, 4.451, -0.629], [-6.294, 8.902, 0.629], [-7.553, 6.231, 0.629], [-3.777, 5.341, 0.629], [-2.518, 6.231, 0.629], [-6.294, 5.341, 0.629], [-5.036, 6.231, 0.629], [-1.259, 5.341, 0.629], [-2.518, 2.67, 0.629], [-8.812, 8.902, 0.629], [-7.553, 9.792, 0.629], [-1.259, 1.78, 0.629], [0.0, 2.67, 0.629], [-7.553, 7.121, 1.888], [-6.294, 8.011, 1.888], [-2.518, 7.121, 1.888], [-3.777, 4.451, 1.888], [-5.036, 7.121, 1.888], [-3.777, 8.011, 1.888], [-2.518, 3.561, 1.888], [-1.259, 4.451, 1.888], [-7.553, 10.682, 1.888], [-8.812, 8.011, 1.888], [0.0, 3.561, 1.888], [1.259, 4.451, 1.888], [-6.294, 8.902, 3.147], [-7.553, 6.231, 3.147], [-3.777, 5.341, 3.147], [-2.518, 6.231, 3.147], [-6.294, 5.341, 3.147], [-5.036, 6.231, 3.147], [-1.259, 5.341, 3.147], [-2.518, 2.67, 3.147], [-8.812, 8.902, 3.147], [-7.553, 9.792, 3.147], [-1.259, 1.78, 3.147], [0.0, 2.67, 3.147], [-5.035, 3.559, 4.408], [-0.0, 3.564, 4.404], [1.261, 4.45, 4.405], [-2.52, 3.563, 4.403], [0.001, -0.002, 4.409], [-5.035, 7.123, 4.405], [-6.293, 4.45, 4.406], [-7.555, 7.118, 4.407], [-6.296, 8.007, 4.405], [-8.812, 8.009, 4.403], [-3.779, 4.452, 4.407], [-1.261, 4.45, 4.404], [-2.515, 6.23, 5.667], [-7.553, 9.787, 5.666], [0.003, 2.671, 5.659], [-1.256, 1.781, 5.662], [-2.514, 2.674, 5.662], [-6.29, 5.336, 5.667], [-7.547, 6.228, 5.666], [1.258, 1.776, 5.661], [-5.035, 6.231, 5.662], [-3.776, 5.341, 5.666], [-1.254, 5.341, 5.661], [-6.29, 8.901, 5.66], [-8.807, 8.01, 6.923], [-1.252, 4.449, 6.921], [1.265, 4.448, 6.92], [-5.03, 3.566, 6.923], [-10.065, 7.124, 6.922], [0.006, 3.563, 6.919], [-7.548, 7.126, 6.921], [-3.776, 8.005, 6.925], [-3.771, 4.452, 6.928], [-2.513, 3.566, 6.922], [-6.288, 8.008, 6.919], [-5.032, 7.119, 6.925], [1.262, 1.799, 8.151], [-1.254, 5.362, 8.148], [-2.51, 6.22, 8.156], [0.004, 2.653, 8.147], [-3.768, 5.363, 8.158], [-6.285, 5.361, 8.15], [-6.288, 8.925, 8.147], [-7.549, 9.77, 8.148], [-7.544, 6.213, 8.148], [-1.258, 1.804, 8.147], [-2.516, 2.654, 8.149], [-5.028, 6.213, 8.159], [-0.0, 3.244, 9.069], [-1.244, 4.767, 9.066], [-8.809, 8.326, 9.069], [-6.283, 4.769, 9.068], [-2.511, 6.81, 9.077], [-1.262, 1.203, 9.059], [-3.777, 4.767, 9.075], [-7.544, 6.796, 9.073], [-7.548, 10.368, 9.063], [-6.289, 8.338, 9.07], [-2.514, 3.25, 9.065], [-5.025, 6.805, 9.079], [-7.068, 5.582, 12.404], [-0.352, 0.843, 12.407], [-3.711, 3.219, 12.409], [-7.49, 8.548, 12.673], [-0.777, 3.808, 12.674], [-4.129, 6.181, 12.675], [-8.745, 6.775, 14.5], [-2.03, 2.03, 14.502], [0.924, 2.648, 14.492], [-5.386, 4.405, 14.504], [-5.791, 7.394, 14.495], [-2.433, 5.022, 14.497], [-7.49, 8.553, 16.402], [-0.774, 3.806, 16.403], [-4.133, 6.181, 16.405], [-0.354, 0.837, 16.789], [-3.71, 3.212, 16.79], [-7.068, 5.585, 16.79], [-8.748, 6.771, 18.598], [-2.034, 2.024, 18.598], [-5.391, 4.398, 18.599], [0.902, 2.619, 18.937], [-2.455, 4.993, 18.938], [-5.812, 7.367, 18.938], [-0.356, 0.842, 20.82], [-3.712, 3.216, 20.82], [-7.069, 5.59, 20.82], [-0.757, 3.83, 20.82], [-4.114, 6.204, 20.82], [-7.471, 8.578, 20.82], [0.904, 2.62, 22.704], [-2.453, 4.994, 22.704], [-5.81, 7.368, 22.704], [-2.033, 2.026, 23.047], [-5.389, 4.4, 23.047], [-8.747, 6.773, 23.047], [-0.355, 0.838, 24.857], [-3.712, 3.213, 24.857], [-7.069, 5.586, 24.857], [-0.778, 3.806, 25.239], [-4.134, 6.181, 25.239], [-7.492, 8.552, 25.239]]}, "structure_relaxed_in_r2scan": {"lattice_angstrom": [[2.518, 3.561, 0.0], [-10.071, 7.121, 0.0], [-2.667, -0.189, 40.193]], "species": ["Ga", "Ga", "Ga", "Ga", "Ga", "Ga", "Zr", "Zr", "Zr", "Ga", "Ga", "Ga", "H", "H", "H", "H", "H", "H", "H", "H", "H", "H", "H", "H", "C", "C", "C", "C", "C", "C", "C", "C", "C", "C", "C", "C", "C", "C", "C", "C", "C", "C", "C", "C", "C", "C", "C", "C", "C", "C", "C", "C", "C", "C", "C", "C", "C", "C", "C", "C", "C", "C", "C", "C", "C", "C", "C", "C", "C", "C", "C", "C", "C", "C", "C", "C", "C", "C", "C", "C", "C", "C", "C", "C", "C", "C", "C", "C", "C", "C", "C", "C", "C", "C", "C", "C", "C", "C", "C", "C", "C", "C", "C", "C", "C", "C", "C", "C", "C", "C", "C", "C", "C", "C", "C", "C", "C", "C", "C", "C", "C", "C", "C", "C", "C", "C", "C", "C", "C", "C", "C", "C", "C", "C", "C", "C", "C", "C", "C", "C", "C", "C", "C", "C", "C", "C", "C", "C", "C", "C", "C", "C", "C", "C", "C", "C", "C", "C", "C", "C", "C", "C", "C", "C", "C", "C", "C", "C", "C", "C", "C", "C", "C", "C", "C", "C", "C", "C", "C", "C", "H", "H", "H", "H", "H", "H", "H", "H", "H", "H", "H", "H", "Ga", "Ga", "Ga", "Zr", "Zr", "Zr", "Ga", "Ga", "Ga", "Ga", "Ga", "Ga", "Zr", "Zr", "Zr", "Ga", "Ga", "Ga", "Ga", "Ga", "Ga", "Zr", "Zr", "Zr", "Ga", "Ga", "Ga", "Ga", "Ga", "Ga", "Zr", "Zr", "Zr", "Ga", "Ga", "Ga", "Ga", "Ga", "Ga", "Zr", "Zr", "Zr"], "cartesian_positions_angstrom": [[0.22, 5.193, -13.121], [-3.137, 7.566, -13.121], [-6.494, 9.94, -13.121], [0.635, 2.22, -13.12], [-2.722, 4.594, -13.119], [-6.078, 6.966, -13.119], [1.894, 4.0, -11.291], [-1.462, 6.374, -11.29], [-4.82, 8.747, -11.29], [-1.042, 3.407, -11.013], [-7.757, 8.155, -11.013], [-4.4, 5.781, -11.01], [-7.553, 10.365, -7.828], [-6.303, 8.327, -7.814], [-1.256, 4.761, -7.817], [-6.286, 4.766, -7.809], [-2.512, 3.242, -7.818], [-1.259, 1.211, -7.816], [-5.027, 6.805, -7.811], [-2.52, 6.804, -7.819], [-3.77, 4.768, -7.819], [-8.807, 8.328, -7.823], [-7.556, 6.804, -7.813], [-0.0, 3.246, -7.815], [-2.516, 2.65, -6.9], [0.003, 2.656, -6.896], [-3.773, 5.358, -6.901], [-7.554, 9.773, -6.908], [-6.297, 8.919, -6.895], [-5.028, 6.214, -6.892], [-1.257, 5.356, -6.9], [1.258, 1.798, -6.904], [-2.515, 6.211, -6.9], [-7.554, 6.209, -6.895], [-1.254, 1.803, -6.896], [-6.289, 5.364, -6.892], [-2.519, 3.561, -5.669], [-6.297, 8.008, -5.664], [-3.775, 4.447, -5.67], [-5.033, 3.563, -5.67], [-3.775, 8.006, -5.666], [-7.556, 7.125, -5.667], [-5.036, 7.128, -5.663], [-10.069, 7.123, -5.676], [-8.813, 8.01, -5.672], [-0.0, 3.569, -5.666], [1.262, 4.447, -5.668], [-1.262, 4.448, -5.667], [-7.557, 6.231, -4.406], [-6.301, 8.904, -4.404], [-2.519, 6.231, -4.406], [-3.776, 5.339, -4.407], [0.001, 2.671, -4.407], [-7.559, 9.796, -4.408], [-5.035, 6.229, -4.405], [-6.297, 5.342, -4.405], [-1.259, 5.342, -4.406], [-1.258, 1.78, -4.406], [-2.516, 2.67, -4.405], [1.258, 1.778, -4.407], [-7.553, 7.121, -3.147], [-6.294, 8.011, -3.147], [-2.518, 7.121, -3.147], [-3.777, 4.451, -3.147], [-5.036, 7.121, -3.147], [-3.777, 8.011, -3.147], [-2.518, 3.561, -3.147], [-1.259, 4.451, -3.147], [-7.553, 10.682, -3.147], [-8.812, 8.011, -3.147], [0.0, 3.561, -3.147], [-1.259, 0.89, -3.147], [-6.294, 8.902, -1.888], [-7.553, 6.231, -1.888], [-3.777, 5.341, -1.888], [-2.518, 6.231, -1.888], [-6.294, 5.341, -1.888], [-5.036, 6.231, -1.888], [-1.259, 5.341, -1.888], [-2.518, 2.67, -1.888], [-8.812, 8.902, -1.888], [-7.553, 9.792, -1.888], [-1.259, 1.78, -1.888], [0.0, 2.67, -1.888], [-7.553, 7.121, -0.629], [-6.294, 8.011, -0.629], [-2.518, 7.121, -0.629], [-3.777, 4.451, -0.629], [-5.036, 7.121, -0.629], [-3.777, 8.011, -0.629], [-2.518, 3.561, -0.629], [-1.259, 4.451, -0.629], [-7.553, 10.682, -0.629], [-8.812, 8.011, -0.629], [0.0, 3.561, -0.629], [1.259, 4.451, -0.629], [-6.294, 8.902, 0.629], [-7.553, 6.231, 0.629], [-3.777, 5.341, 0.629], [-2.518, 6.231, 0.629], [-6.294, 5.341, 0.629], [-5.036, 6.231, 0.629], [-1.259, 5.341, 0.629], [-2.518, 2.67, 0.629], [-8.812, 8.902, 0.629], [-7.553, 9.792, 0.629], [-1.259, 1.78, 0.629], [0.0, 2.67, 0.629], [-7.553, 7.121, 1.888], [-6.294, 8.011, 1.888], [-2.518, 7.121, 1.888], [-3.777, 4.451, 1.888], [-5.036, 7.121, 1.888], [-3.777, 8.011, 1.888], [-2.518, 3.561, 1.888], [-1.259, 4.451, 1.888], [-7.553, 10.682, 1.888], [-8.812, 8.011, 1.888], [0.0, 3.561, 1.888], [1.259, 4.451, 1.888], [-6.294, 8.902, 3.147], [-7.553, 6.231, 3.147], [-3.777, 5.341, 3.147], [-2.518, 6.231, 3.147], [-6.294, 5.341, 3.147], [-5.036, 6.231, 3.147], [-1.259, 5.341, 3.147], [-2.518, 2.67, 3.147], [-8.812, 8.902, 3.147], [-7.553, 9.792, 3.147], [-1.259, 1.78, 3.147], [0.0, 2.67, 3.147], [-5.035, 3.56, 4.406], [0.0, 3.56, 4.407], [1.258, 4.452, 4.408], [-2.52, 3.559, 4.409], [-0.003, -0.002, 4.407], [-5.033, 7.124, 4.404], [-6.291, 4.453, 4.408], [-7.554, 7.12, 4.408], [-6.296, 8.01, 4.406], [-8.814, 8.008, 4.404], [-3.777, 4.452, 4.408], [-1.26, 4.449, 4.406], [-2.517, 6.232, 5.666], [-7.555, 9.791, 5.667], [0.004, 2.669, 5.667], [-1.258, 1.782, 5.666], [-2.52, 2.67, 5.668], [-6.293, 5.341, 5.668], [-7.554, 6.229, 5.666], [1.26, 1.775, 5.665], [-5.035, 6.233, 5.662], [-3.776, 5.342, 5.668], [-1.26, 5.338, 5.666], [-6.296, 8.9, 5.665], [-8.814, 8.008, 6.932], [-1.258, 4.446, 6.93], [1.261, 4.45, 6.929], [-5.034, 3.565, 6.928], [-10.072, 7.122, 6.931], [0.003, 3.565, 6.928], [-7.552, 7.128, 6.926], [-3.779, 8.004, 6.929], [-3.776, 4.45, 6.932], [-2.518, 3.565, 6.93], [-6.291, 8.008, 6.931], [-5.036, 7.117, 6.932], [1.258, 1.797, 8.165], [-1.258, 5.36, 8.161], [-2.514, 6.216, 8.161], [0.0, 2.65, 8.159], [-3.773, 5.365, 8.162], [-6.298, 5.357, 8.159], [-6.292, 8.921, 8.16], [-7.554, 9.771, 8.164], [-7.553, 6.216, 8.156], [-1.259, 1.799, 8.161], [-2.518, 2.654, 8.162], [-5.038, 6.21, 8.167], [0.005, 3.242, 9.078], [-1.262, 4.771, 9.082], [-8.816, 8.325, 9.083], [-6.296, 4.766, 9.077], [-2.514, 6.81, 9.078], [-1.255, 1.211, 9.082], [-3.772, 4.771, 9.079], [-7.554, 6.81, 9.072], [-7.556, 10.363, 9.082], [-6.29, 8.326, 9.078], [-2.521, 3.243, 9.082], [-5.038, 6.804, 9.086], [-7.067, 5.589, 12.369], [-0.353, 0.842, 12.37], [-3.71, 3.216, 12.37], [-7.486, 8.554, 12.652], [-0.774, 3.808, 12.652], [-4.131, 6.182, 12.652], [-8.746, 6.775, 14.483], [-2.032, 2.028, 14.484], [0.914, 2.634, 14.484], [-5.389, 4.402, 14.484], [-5.8, 7.381, 14.486], [-2.444, 5.008, 14.485], [-7.488, 8.555, 16.385], [-0.774, 3.807, 16.385], [-4.131, 6.181, 16.386], [-0.354, 0.84, 16.729], [-3.711, 3.214, 16.729], [-7.068, 5.588, 16.729], [-8.747, 6.775, 18.55], [-2.033, 2.027, 18.55], [-5.39, 4.401, 18.551], [0.904, 2.621, 18.9], [-2.452, 4.995, 18.9], [-5.81, 7.368, 18.9], [-0.354, 0.841, 20.783], [-3.711, 3.215, 20.783], [-7.068, 5.589, 20.783], [-0.771, 3.811, 20.783], [-4.128, 6.185, 20.783], [-7.485, 8.559, 20.783], [0.905, 2.622, 22.665], [-2.452, 4.995, 22.665], [-5.809, 7.369, 22.665], [-2.032, 2.028, 23.015], [-5.389, 4.402, 23.015], [-8.746, 6.775, 23.015], [-0.354, 0.841, 24.836], [-3.71, 3.216, 24.836], [-7.068, 5.589, 24.836], [-0.773, 3.809, 25.176], [-4.13, 6.183, 25.176], [-7.487, 8.556, 25.176]]}}], "notes_on_the_results": {"notes": ["at hole barriers under 0.59 eV the Fermi level is inside r²SCAN's own valence band, whose holes may hold the barrier up"]}, "run_times": ["structure search with the learned potential PET-MAD (234 atoms): 1,755 s on 16 vCPUs (AMD EPYC).", "r²SCAN relaxation in our DFT code (234 atoms): 767 s on 16 vCPUs (Intel Xeon).", "r²SCAN single point in our DFT code (234 atoms): 684 s on 16 vCPUs (Intel Xeon)."]}